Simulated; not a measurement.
{"formula": "KCaAlF6", "space_group": "Imma", "property": "relaxed structure and formation energy", "method": {"name": "r²SCAN", "program": "dft", "known_error": "On oxides and halides in our tests, it missed measured formation enthalpies by 0.07 eV per atom and volumes by 1% on average. Its competing phases and elements may have used any of our builds. Put on one zero, their energies agreed within 0.13 meV per atom in nine of ten, but about one magnetic run in fifty ended in another state."}, "notes": ["A learned potential took the relaxation's first steps, and DFT finished it. No distortion of lower symmetry was looked for, except any that an order of spins or orbitals brings, so the crystal may be unstable against one.", "The hull is built from a list of measured and predicted phases of these elements, in the same method. Most of those were relaxed by a learned potential and then loosely by DFT, which in a few left the potential's cell as it was.", "A label such as F1 counts that element's sites, in the structure's order.", "The formation energy is relative to bcc K, fcc Ca, fcc Al and F₂ molecules.", "Our list of phases has no other structure of this formula, so none was compared.", "The gap of a halide in r²SCAN is typically 25 to 35% too narrow, by our tests."], "values": {"formation_energy_eV_per_atom": -3.823, "energy_above_hull_meV_per_atom": 27, "cohesive_energy_eV_per_atom": 5.13, "band_gap_eV": 7.82, "gap_is_direct": false, "least_direct_gap_eV": 7.91, "density_g_per_cm3": 2.87, "volume_Å3_per_atom": 14.14, "magnetic_order": "none", "dimensions_of_bonding": 3, "is_polar": false, "nearest_neighbours_Å": {"Al–F": 1.78, "Ca–F": 2.2, "K–F": 2.75}, "neighbours": {"K": "9 F (1 at 2.75, 4 at 2.89 and 4 at 2.93 Å)", "Ca": "8 F (2 at 2.20, 4 at 2.38 and 2 at 2.69 Å) [distorted CaF₈ hexagonal bipyramid]", "Al": "6 F (4 at 1.78 and 2 at 1.83 Å) [AlF₆ octahedron, angles 86 to 94°]", "F1": "2 Al at 1.83 Å (150° apart) and 2 Ca at 2.69 Å", "F2": "2 Ca at 2.20 Å (116° apart) and 1 K at 2.75 Å", "F3": "1 Al at 1.78 Å, 1 Ca at 2.38 Å and 2 K at 2.89 and 2.93 Å"}, "shortest_distances_of_other_pairs_Å": {"Ca–Al": 3.52, "Al–Al": 3.54, "Ca–Ca": 3.73, "K–Al": 3.76}, "lowest_mixture_of_other_formulas": [{"formula": "KAlF4", "space_group": "P2_1/m", "share_of_atoms": 0.667, "formation_energy_eV_per_atom": -3.653, "structure_is_from": "the Materials Project"}, {"formula": "CaF2", "space_group": "Fm-3m", "share_of_atoms": 0.333, "formation_energy_eV_per_atom": -4.245, "structure_is_from": "the Materials Project"}], "energy_above_that_mixture_meV_per_atom": 27}, "structure": {"cell": {"a": 7.075, "b": 7.458, "c": 9.646}, "sites": [["K", "4e", 0, 0.25, 0.5945], ["Ca", "4a", 0, 0, 0], ["Al", "4c", 0.25, 0.25, 0.25], ["F", "4e", 0, 0.25, 0.2013], ["F", "4e", 0, 0.25, 0.8798], ["F", "16j", 0.2202, 0.0813, 0.3791]], "relaxed_in": "r²SCAN", "before_relaxation": {"source": "a calculated one from the Alexandria database", "space_group": "Imma", "cell": {"a": 7.218, "b": 7.57, "c": 9.842}, "sites": [["K", "4e", 0, 0.25, 0.5988], ["Ca", "4a", 0, 0, 0], ["Al", "4c", 0.25, 0.25, 0.25], ["F", "4e", 0, 0.25, 0.2085], ["F", "4e", 0, 0.25, 0.8826], ["F", "16j", 0.2253, 0.0817, 0.3788]]}}, "notes_on_the_results": {"notes": ["Through its 8 F, Ca shares edges with 2 Ca and 4 Al. Through its 6 F, Al shares edges with 4 Ca, and corners with 2 Al (Al–F–Al 150°). That count leaves out K.", "No moments survive from a start with parallel spins.", "The band gap is indirect, from a point near k = (0, 0.61, 0) to Γ. The least direct gap lies at Γ. Here k is in the reciprocal axes of the conventional cell."]}, "run_times": {"relaxation_and_ground_state": ["The learned potential PET-MAD, first guess at the structure, which DFT may not use (18 atoms): 17 s on 4 vCPUs (Intel Xeon).", "r²SCAN single point, 2 runs (18 atoms): 12 s (45 k-points, spin-polarised) and 34 s (144 k-points) on 4 vCPUs (Intel Xeon).", "r²SCAN relaxation (18 atoms, 45 k-points, 5 steps): 18 s on 4 vCPUs (Intel Xeon).", "r²SCAN single point with band energies (18 atoms, 45 k-points, bands at 55 k-points): 7 s on 16 vCPUs (Intel Xeon).", "r²SCAN single point with band energies, 2 runs (18 atoms, 45 k-points): 11 s (bands at 11 k-points) and 12 s (bands at 15 k-points) on 4 vCPUs (Intel Xeon).", "Together these used 8.8 vCPU-minutes."]}}